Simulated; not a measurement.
{"property": "core-level binding energies and their shifts (XPS)", "surface": "hydroxylated MgO(111), with 13.1 bridging OH per nm²", "species": "The face's own top atoms, with nothing added.", "structure_from": "r²SCAN+rVV10 in our DFT code relaxed it.", "series": ["Core levels of hydroxylated crystalline oxides, changing the oxide"], "slab": "The slab was cut from the bulk crystal, with 3 layers of Mg, of which the lowest is held. Both its outer planes are of OH. Here its cell has 24 H, 48 O and 36 Mg in all, on 0.91 nm².", "definition": "A binding energy is the energy that takes one electron out of that atom's core shell, with the other electrons relaxed and the nuclei held, as in the main line of an X-ray photoelectron spectrum (XPS). It counts from the clean face's vacuum level, with the substrate's own lines held where they are on the clean face, as spectra are aligned in practice. A measured spectrum counts from the sample's Fermi level, and so lies several eV lower, so it's the distances between the lines here, the substrate's included, that compare with one. A shift is this line less the other, so that a positive one is a higher binding energy. Its initial-state part is the change in the depth of the shell's Kohn–Sham level without a hole, and its final-state part is the rest, which is negative where the hole is better screened. Satellites, multiplets and vibrations are left out.", "method": "Plane-wave PAW DFT in VASP 6.6.1, in r²SCAN, HSE06 and PBEsol, all on that one structure, with a cutoff of 450 eV, real-space projectors, Gaussian smearing of 0.05 eV, the Γ point, and the Coulomb kernel cut off across the vacuum. The PAW files are H, O and Mg_GW. Each energy is the difference of two self-consistent total energies, with and without the hole (ΔSCF). The hole is spherical and has no spin, and the rest of the core is frozen. The runs have no spin. The electron leaves the slab. Our own classical correction turns the thin slab, with a hole in every cell, into a thick solid with one hole. It treats the hole as a charge in a layered dielectric (after Komsa and Pasquarello, Phys. Rev. Lett. 110, 095505, 2013), whose permittivity is the slab's own answer to a field in r²SCAN. With a hole the bands' fillings are held, with few or no empty bands, so VASP's warnings of too few bands and of their order are expected. The energy is minimised until a step gains under 3 meV, or for at most 16 steps (twice, if those still gain over 30), in PBEsol from the ground state's orbitals, and then in each other functional from the last one's. That aims at the state which grows out of the ground state, though where the hole pulls an empty level down, electrons can drift into it. Charges are Bader's, from critic2, and count the hole's own. They're only a rough guide to a shift, since a hole makes its atom's basin swell, and the border between two atoms of one element moves easily. A bond here is a distance within about 0.4 Å of the sum of two covalent radii.", "scale": "The calculation gives only differences, so each functional is made to match one measured line of each element, which no shift depends on: O 1s at 539.9 eV in H2O gas (as given by Ozaki et al., 2016); Mg 2p3/2 at 49.5 eV from the Fermi level in magnesium (as given by the X-Ray Data Booklet), with HSE06 made to match r²SCAN on MgCp2 gas instead. ", "known_errors": "Our lab check was on OH, water and small molecules on oxides, half of them on TiO₂. r²SCAN missed 14 measured shifts between two lines of one element in one sample by 0.30 eV on average, or 11% of their mean size (HSE06 by 0.31 eV and PBEsol by 0.29 eV), and by 1.1 at most, and had the right sign in 14 of the 14 of 0.2 eV or more. It missed 4 distances between lines of unlike elements by 0.34 eV on average, or 0.16% (HSE06 by 0.26 eV and PBEsol by 0.53 eV), and by 0.5 at most. That met our own marks. The scale of Mg is set in a metallic crystal, and carries over to other materials less well. On such scales r²SCAN's binding energies of gases were off from measurements by -0.1 to +0.1 eV for Sn, -1.2 to -0.3 eV for Ti, -1.1 to -0.3 eV for Cr, +0.3 to +0.4 eV for Fe and +0.2 to +0.9 eV for Co (at most 0.3%), and no other element was tested. A distance between such a line and another element's has that error too, and shifts between like compounds should be surer. On the molecules by which we chose the PAW files, r²SCAN's shifts differed on average from those of all-electron PySCF, whose whole core relaxes, by 0.03 eV for O (2%; 8 molecules; 0.05 eV in the final-state part alone) and 0.29 eV for Mg (12%; 4 molecules; 0.07 eV in the final-state part alone). In tests on a few insulators and semiconductors, a line moved by 0.03 eV on average and 0.16 at most with the holes twice as far apart, at the same coverage (21 holes, in PBEsol); by 0.03 eV on average and 0.10 at most with a thicker slab (9 holes, in PBEsol); by 0.01 eV on average and 0.08 at most with a finer k-mesh (15 holes, in PBEsol); by 0.03 eV on average and 0.13 at most with a cutoff of 600 eV and exact projectors (9 holes, in r²SCAN). Between our thin slabs of one compound, the distance of the substrate's own lines from each other varies by up to about 0.4 eV (0.7 in SrTiO₃). A line also depends on its structure: bonds 0.02 Å shorter moved one molecule's Hf 4f by 0.22 eV.", "substrate": {"about": "Its own lines are of a hole on one atom near the clean slab's middle, which is only 3 Å under its outermost atoms, moved by their initial-state shifts to the mean of that element's atoms there.", "binding_energy_eV": {"Mg 2p3/2": {"r²SCAN": 51.51, "HSE06": 51.55, "PBEsol": 51.35}, "O 1s": {"r²SCAN": 532.23, "HSE06": 532.09, "PBEsol": 532.36}}, "electronic_permittivity_in_the_slab's_middle_in_r²SCAN": 2.9}, "lines": [{"line": "O 1s", "atom": "O1", "which_is": "O bonded to H and 3 Mg", "atoms_like_it_with_itself": 12, "bond_lengths_ang": {"H": [0.95], "Mg": [2.01, 2.02, 2.02]}, "height_over_the_clean_face's_outermost_heavy_atom_ang": 0.0, "binding_energy_eV": {"r²SCAN": 534.41, "HSE06": 534.29, "PBEsol": 534.4}, "shifts": [{"from": "the substrate's own line", "eV": {"r²SCAN": 2.18, "HSE06": 2.2, "PBEsol": 2.04}, "initial-state_part_in_r²SCAN_eV": 1.09, "final-state_part_in_r²SCAN_eV": 1.09}], "in_r²SCAN": {"bader_charge_without_and_with_the_hole_e": [-1.45, -0.86], "correction_for_the_hole's_images_already_included_eV": 3.03}}, {"line": "Mg 2p3/2", "atom": "Mg2", "which_is": "Mg bonded to 6 O", "atoms_like_it_with_itself": 12, "bond_lengths_ang": {"O": [2.01, 2.02, 2.02, 2.1, 2.1, 2.1]}, "height_over_the_clean_face's_outermost_heavy_atom_ang": -1.1, "binding_energy_eV": {"r²SCAN": 51.65, "HSE06": 51.7, "PBEsol": 51.48}, "shifts": [{"from": "the substrate's own line", "eV": {"r²SCAN": 0.14, "HSE06": 0.15, "PBEsol": 0.14}, "initial-state_part_in_r²SCAN_eV": -0.08, "final-state_part_in_r²SCAN_eV": 0.22}], "in_r²SCAN": {"bader_charge_without_and_with_the_hole_e": [1.67, 2.32], "correction_for_the_hole's_images_already_included_eV": 2.91}}, {"line": "O 1s", "atom": "O3", "which_is": "O bonded to 6 Mg", "atoms_like_it_with_itself": 12, "bond_lengths_ang": {"Mg": [2.1, 2.1, 2.1, 2.1, 2.1, 2.1]}, "height_over_the_clean_face's_outermost_heavy_atom_ang": -2.3, "binding_energy_eV": {"r²SCAN": 532.23, "HSE06": 532.08, "PBEsol": 532.36}, "why_no_shift": "In this thin slab it's one of the atoms that set the substrate's own line.", "in_r²SCAN": {"bader_charge_without_and_with_the_hole_e": [-1.66, -0.93], "correction_for_the_hole's_images_already_included_eV": 2.83}}], "agreement_of_the_functionals": {"shifts_whose_sign_they_agree_on": 2, "shifts_whose_sign_they_disagree_on": 0, "their_mean_span": "0.09 eV, or 8% of the shifts' mean size"}, "structure": {"about": "In Å, with z along the outward normal. The atoms with lines are numbered, and the slab's nearest atoms follow.", "cell_ang": [[10.276, 0.0, 0.0], [-5.138, 8.899, 0.0], [0.0, 0.0, 19.0]], "atoms": ["O1 0.00 0.00 0.00", "Mg2 0.86 4.45 -1.06", "O3 -0.86 7.42 -2.28", "H -0.01 0.00 0.95", "Mg 0.86 -1.48 -1.06", "O 0.00 5.93 0.00", "Mg 0.86 1.48 -1.06", "Mg -1.71 0.00 -1.06", "O 0.00 2.97 0.00", "O 2.57 4.45 0.00", "Mg -2.57 7.42 -3.49", "Mg 0.00 5.93 -3.49", "Mg 0.00 8.90 -3.49", "O -0.86 4.45 -2.28", "O 1.71 2.97 -2.28", "O 1.71 5.93 -2.28", "Mg -1.71 5.93 -1.06", "Mg -1.71 8.90 -1.06", "Mg 0.86 7.42 -1.06", "H 0.00 2.97 0.95", "H 0.00 5.93 0.95", "H 2.56 4.45 0.95", "O -0.86 -1.48 -2.28", "O -0.86 1.48 -2.28", "O -3.43 8.90 -2.28", "O 2.57 -1.48 0.00", "O 0.00 8.90 0.00"]}, "run_times": ["the ground state of a slab in VASP, in PBEsol and then r²SCAN and then HSE06, with its answer to a field (108 atoms): 755 s on 16 vCPUs (AMD EPYC).", "a core hole of a slab in VASP, in PBEsol and then r²SCAN and then HSE06, 5 runs (108 atoms): 274 to 451 s each on 16 vCPUs (AMD EPYC, Intel Xeon)."]}